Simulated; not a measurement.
{"material": "amorphous SiO₂/largely crystalline HfO₂ with an oxide layer of 75% Ce and 25% Sc", "family": "dipole layers between amorphous silica and largely crystalline hafnia", "design": {"dopant": "Ce", "codopant": "Sc", "share": 25}, "added_cations_1e14_per_cm2": {"Ce": 5.44, "Sc": 1.81}, "method": "Learned potentials made this structure. NEP89 quenched the two films, and PET-MAD relaxed them, and then, with every mass set to 25 u, melted the middle of the stack at 5000 K, held it at 3200 K for 4.5 ps, cooled it to 1400 K in 9 ps and then to 100 K, and relaxed it. r²SCAN at 500 eV (PAW, Γ point, dipole correction) then relaxed it for up to 12 steps, towards 0.12 eV/Å. Atoms tagged 0 stayed where the potentials put them, and those tagged 2 moved as one body. The undoped stacks' and crystalline oxides' values were calculated beforehand in the DFT code, with the same PAW files. A threshold shift is the vacuum step of a blank, which is the same stack with a layer of HfO₂, less this stack's.", "check_against_measurements": "This method missed its check: for six elements, differences between mean shifts were 0.32 V off, where 0.25 was allowed and predicting no change gives 0.44. That supports a large change's direction, and not its size. The other quantities are unchecked. No measured shift was compared for Ce. Measured with Sc alone, in other stacks: −0.05 V for a whole film of its oxide, with fixed charge taken out (Adachi et al., ECS Transactions 11(4), 157, 2007).", "limits": "There is no silicon channel, gate metal or fixed charge, and the layer was put at the interface by hand. The potentials have no explicit long-range electrostatics. PET-MAD's energies favour large dipoles more than r²SCAN's do, so it probably exaggerates differences between layers. The slab's free faces can set its gap. The melt's height is fixed by an assumed volume for each oxide, which the added thickness mostly repeats.", "note": "This is one small glass. Its step scatters from glass to glass by 0.6 to 1.2 V, depending on the layer, so only the mean of many is a prediction. A state's shares are as the DFT code divides it among the atoms, and another division would give other shares.", "zero_of_the_shifts": "The blank only adds HfO₂ to HfO₂, which should shift nothing, yet its vacuum step lies 0.26 ± 0.05 V from that of the stack with no layer, for an unknown cause. So the zero of these shifts is unsure by about that much, and those from the blank were mostly more negative than the measured ones.", "threshold_shift_of_all_cells_V": {"mean": -0.376, "standard_error": 0.057, "cells": 125, "mean_from_the_stack_with_no_layer": -0.111}, "r2SCAN": {"vacuum_step_hafnia_less_silica_eV": -0.83, "slab_gap_eV": 0.889, "highest_filled_state_shares": {"O": 0.95, "Si": 0.0, "Hf": 0.05, "Sc": 0.0, "Ce": 0.0}, "lowest_empty_state_shares": {"O": 0.03, "Si": 0.0, "Hf": 0.0, "Sc": 0.0, "Ce": 0.97}, "threshold_shift_V": -0.466, "largest_force_left_eV_per_angstrom": 0.107, "dopants": {"Ce": {"effective_coordination_number": 4.14, "oxygen_bond_angstrom": 2.155, "share_of_its_oxygens_on_Si": 0.67, "share_of_its_oxygens_on_Hf": 0.33}, "Sc": {"effective_coordination_number": 4.79, "oxygen_bond_angstrom": 2.071, "share_of_its_oxygens_on_Si": 0.5, "share_of_its_oxygens_on_Hf": 0.6}}, "Si_O_Si_bridges": 37, "oxygens_on_one_Si": 22, "O_O_bonds": 0}, "structure_from_the_learned_potentials": {"cell_angstrom": [10.5, 10.5, 29.0], "elements": "O O Si O O O O Si O O O Si O O O Si O Si Si O O O O O O O Si O Si Si O O O Si O O Si O Si O Si O O O O Si O O Si O Si O O O O Si O O Si O O Si Si O O Si Si O Si Si O O O O Hf O O O O O O O O O Hf Hf O Hf Hf O O Hf O Hf O O O Hf O Hf Hf O O O O O O Hf Hf O O O Hf Hf O O Hf O Hf O O Hf O O O Hf O O O O Hf Hf O Hf O O O Hf O O O O Hf Hf O O O O O O Sc Ce O O Sc O O Ce Ce O Ce Ce O O O O Ce", "tags": "10001001100001100100101100100110101011111001100111110011100001001111001122121112221222121112211211212121222122111212121122221221111222112111212111111111111111111111111", "positions_angstrom": [[6.3, 8.799, 9.769], [10.329, 9.98, 5.334], [3.38, 1.358, 6.037], [6.757, 5.049, 8.231], [9.14, 1.078, 14.572], [6.169, 8.656, 5.534], [4.841, 9.188, 7.716], [5.101, 1.187, 16.64], [4.827, 6.662, 8.707], [3.032, 5.545, 5.109], [8.821, 7.913, 5.41], [7.364, 7.682, 6.078], [7.902, 3.769, 6.262], [0.838, 9.56, 9.803], [2.512, 2.415, 9.878], [0.332, 0.782, 6.153], [10.494, 8.426, 7.443], [3.935, 2.22, 9.067], [10.331, 9.633, 8.532], [9.469, 2.91, 8.258], [9.075, 4.768, 10.014], [4.723, 3.605, 8.858], [0.02, 2.78, 10.67], [4.837, 1.182, 9.893], [10.488, 4.592, 6.554], [1.016, 7.548, 5.144], [9.136, 3.171, 9.809], [3.54, 8.05, 5.772], [9.413, 3.357, 6.698], [9.431, 0.002, 13.353], [7.436, 4.914, 11.903], [0.295, 0.471, 7.756], [7.876, 2.301, 10.257], [10.304, 8.426, 5.812], [1.867, 4.282, 11.678], [1.853, 0.997, 5.717], [5.022, 1.842, 13.451], [3.061, 6.361, 14.21], [4.089, 9.07, 15.972], [10.024, 5.849, 15.798], [1.44, 3.579, 10.309], [9.912, 2.078, 5.83], [6.963, 6.157, 5.774], [5.103, 5.167, 10.733], [1.138, 4.615, 9.086], [3.625, 4.202, 5.875], [1.872, 6.428, 7.275], [3.527, 9.019, 14.445], [7.75, 8.243, 9.216], [8.289, 0.174, 12.17], [5.351, 5.115, 9.148], [3.872, 2.905, 13.087], [3.558, 1.579, 7.644], [3.666, 2.724, 5.186], [6.499, 2.441, 12.812], [4.857, 8.276, 9.067], [5.859, 4.513, 13.995], [4.324, 0.111, 5.57], [2.386, 6.914, 5.791], [5.187, 4.408, 6.243], [7.48, 7.823, 7.677], [2.452, 7.878, 13.913], [4.714, 9.126, 6.115], [2.556, 3.998, 7.099], [3.698, 8.768, 10.059], [8.608, 5.801, 11.17], [7.124, 3.948, 13.157], [9.294, 9.008, 13.865], [6.7, 4.818, 6.62], [1.29, 4.928, 7.511], [8.148, 7.097, 10.263], [8.798, 9.505, 9.142], [6.505, 5.791, 23.826], [1.255, 8.545, 22.066], [3.087, 3.693, 18.329], [1.246, 5.818, 21.875], [2.916, 7.069, 19.953], [2.176, 8.268, 12.373], [3.152, 7.95, 16.678], [4.759, 8.547, 22.054], [4.757, 0.572, 21.869], [6.505, 0.541, 23.822], [9.97, 7.213, 20.024], [3.002, 5.793, 23.82], [10.007, 9.665, 22.363], [8.253, 1.828, 23.459], [2.77, 4.516, 20.203], [8.254, 7.077, 23.456], [1.336, 0.636, 19.743], [9.692, 2.955, 16.655], [1.171, 9.841, 18.187], [4.755, 1.83, 23.453], [4.753, 3.296, 22.064], [6.423, 3.875, 18.09], [8.453, 4.884, 18.11], [10.004, 8.23, 23.891], [7.831, 6.389, 14.678], [8.38, 0.758, 19.761], [6.502, 8.232, 23.878], [4.907, 6.412, 19.885], [4.754, 7.082, 23.448], [1.099, 7.286, 18.148], [6.502, 2.982, 23.887], [6.457, 0.419, 17.12], [1.25, 3.293, 22.063], [10.002, 5.788, 23.826], [8.261, 8.542, 22.066], [10.009, 8.647, 18.559], [10.0, 4.412, 22.356], [10.001, 2.98, 23.884], [6.664, 7.35, 19.972], [9.961, 4.681, 20.248], [8.237, 6.157, 19.758], [3.001, 4.413, 22.356], [10.172, 1.878, 19.796], [3.008, 8.232, 23.877], [2.781, 8.554, 18.608], [10.008, 0.54, 23.835], [9.881, 3.422, 18.572], [6.627, 4.742, 20.127], [3.002, 2.981, 23.883], [3.008, 9.664, 22.352], [8.26, 0.566, 21.878], [4.756, 5.817, 21.871], [9.991, 9.856, 20.222], [1.253, 1.828, 23.455], [3.009, 0.54, 23.82], [8.523, 3.8, 13.991], [4.806, 8.214, 18.684], [6.794, 10.02, 19.94], [8.328, 4.731, 15.899], [6.505, 4.413, 22.358], [8.251, 3.289, 22.063], [1.252, 7.079, 23.455], [1.101, 4.584, 18.198], [7.846, 2.447, 18.854], [8.252, 5.816, 21.874], [1.173, 5.932, 19.796], [3.105, 4.547, 16.513], [2.857, 9.856, 20.199], [1.25, 0.57, 21.874], [4.719, 4.978, 18.535], [6.511, 9.665, 22.353], [6.613, 8.976, 18.226], [8.796, 10.336, 17.953], [5.2, 6.816, 13.0], [1.06, 7.705, 14.715], [0.396, 0.578, 12.78], [3.918, 0.006, 16.758], [5.652, 8.614, 16.126], [9.642, 7.137, 14.049], [6.64, 0.701, 11.049], [5.124, 1.547, 15.051], [1.161, 3.924, 14.531], [8.344, 1.402, 16.414], [2.187, 1.999, 18.682], [4.944, 0.495, 12.547], [0.18, 2.832, 13.385], [5.736, 6.599, 14.921], [6.493, 5.407, 16.674], [1.616, 5.835, 16.084], [3.952, 5.013, 12.512], [9.668, 6.239, 12.276], [8.239, 7.744, 18.066], [7.164, 3.007, 16.358], [4.813, 2.464, 17.655], [2.367, 9.953, 11.177]]}, "structure_after_r2SCAN": {"cell_angstrom": [10.5, 10.5, 29.0], "elements": "O O Si O O O O Si O O O Si O O O Si O Si Si O O O O O O O Si O Si Si O O O Si O O Si O Si O Si O O O O Si O O Si O Si O O O O Si O O Si O O Si Si O O Si Si O Si Si O O O O Hf O O O O O O O O O Hf Hf O Hf Hf O O Hf O Hf O O O Hf O Hf Hf O O O O O O Hf Hf O O O Hf Hf O O Hf O Hf O O Hf O O O Hf O O O O Hf Hf O Hf O O O Hf O O O O Hf Hf O O O O O O Sc Ce O O Sc O O Ce Ce O Ce Ce O O O O Ce", "tags": "10001001100001100100101100100110101011111001100111110011100001001111001122121112221222121112211211212121222122111212121122221221111222112111212111111111111111111111111", "positions_angstrom": [[6.311, 8.825, 9.761], [10.329, 9.98, 5.334], [3.38, 1.358, 6.037], [6.757, 5.049, 8.231], [9.482, 1.269, 14.449], [6.169, 8.656, 5.534], [4.841, 9.188, 7.716], [5.42, 1.402, 16.64], [4.839, 6.662, 8.79], [3.032, 5.545, 5.109], [8.821, 7.913, 5.41], [7.364, 7.682, 6.078], [7.902, 3.769, 6.262], [0.818, 9.56, 9.808], [2.467, 2.393, 9.848], [0.332, 0.782, 6.153], [10.494, 8.426, 7.443], [3.929, 2.221, 9.073], [10.331, 9.633, 8.532], [9.469, 2.91, 8.258], [9.158, 4.908, 9.886], [4.723, 3.605, 8.858], [0.014, 2.9, 10.695], [4.735, 1.166, 9.98], [10.488, 4.592, 6.554], [1.016, 7.548, 5.144], [9.163, 3.299, 9.787], [3.54, 8.05, 5.772], [9.413, 3.357, 6.698], [9.705, 0.198, 13.2], [7.635, 5.089, 11.851], [0.295, 0.471, 7.756], [7.847, 2.51, 10.232], [10.304, 8.426, 5.812], [2.008, 4.282, 11.651], [1.853, 0.997, 5.717], [5.312, 1.988, 13.462], [3.306, 6.659, 14.112], [4.448, 9.296, 15.89], [10.35, 6.053, 15.586], [1.467, 3.614, 10.31], [9.912, 2.078, 5.83], [6.963, 6.157, 5.774], [5.224, 5.082, 10.766], [1.183, 4.645, 9.092], [3.625, 4.202, 5.875], [1.872, 6.428, 7.275], [3.838, 9.3, 14.376], [7.762, 8.31, 9.186], [8.547, 0.416, 12.053], [5.383, 5.104, 9.173], [4.086, 2.941, 13.058], [3.558, 1.579, 7.644], [3.666, 2.724, 5.186], [6.728, 2.616, 12.773], [4.872, 8.294, 9.077], [6.082, 4.697, 13.949], [4.324, 0.111, 5.57], [2.386, 6.914, 5.791], [5.187, 4.408, 6.243], [7.48, 7.823, 7.677], [2.718, 8.189, 13.876], [4.714, 9.126, 6.115], [2.556, 3.998, 7.099], [3.686, 8.82, 10.014], [8.799, 5.939, 11.086], [7.336, 4.122, 13.097], [9.567, 9.195, 13.68], [6.7, 4.818, 6.62], [1.29, 4.928, 7.511], [8.266, 7.235, 10.247], [8.776, 9.595, 9.084], [6.866, 6.093, 23.694], [1.616, 8.847, 21.933], [3.437, 3.962, 18.201], [1.608, 6.119, 21.742], [3.276, 7.363, 19.834], [2.366, 8.599, 12.361], [3.523, 8.153, 16.569], [5.12, 8.849, 21.921], [5.119, 0.874, 21.736], [6.866, 0.843, 23.689], [10.333, 7.506, 19.911], [3.364, 6.094, 23.688], [10.369, 9.967, 22.231], [8.614, 2.13, 23.326], [3.14, 4.809, 20.067], [8.615, 7.378, 23.323], [1.683, 0.919, 19.614], [10.063, 3.182, 16.488], [1.526, 10.128, 18.06], [5.116, 2.131, 23.32], [5.115, 3.597, 21.931], [6.767, 4.167, 17.956], [8.813, 5.148, 17.954], [10.366, 8.531, 23.758], [8.148, 6.591, 14.458], [8.739, 1.051, 19.64], [6.864, 8.534, 23.745], [5.256, 6.679, 19.751], [5.116, 7.384, 23.315], [1.458, 7.567, 18.03], [6.864, 3.284, 23.755], [6.795, 0.665, 17.078], [1.612, 3.594, 21.93], [10.363, 6.09, 23.694], [8.622, 8.844, 21.933], [10.375, 8.93, 18.445], [10.361, 4.713, 22.223], [10.363, 3.282, 23.751], [7.024, 7.626, 19.818], [10.312, 4.964, 20.098], [8.609, 6.432, 19.62], [3.362, 4.715, 22.223], [10.522, 2.168, 19.652], [3.369, 8.533, 23.744], [3.147, 8.848, 18.493], [10.369, 0.841, 23.702], [10.247, 3.7, 18.418], [6.983, 5.034, 19.978], [3.363, 3.283, 23.75], [3.369, 9.966, 22.219], [8.622, 0.868, 21.745], [5.117, 6.118, 21.738], [10.352, 10.156, 20.093], [1.614, 2.13, 23.322], [3.37, 0.842, 23.687], [8.769, 3.969, 13.886], [5.164, 8.482, 18.557], [7.166, 10.291, 19.833], [8.632, 5.01, 15.759], [6.866, 4.715, 22.225], [8.612, 3.59, 21.931], [1.613, 7.38, 23.322], [1.459, 4.874, 18.069], [8.213, 2.721, 18.688], [8.613, 6.118, 21.741], [1.533, 6.221, 19.675], [3.416, 4.747, 16.356], [3.217, 10.159, 20.061], [1.611, 0.872, 21.741], [5.062, 5.263, 18.38], [6.872, 9.966, 22.22], [6.983, 9.215, 18.152], [9.153, 10.616, 17.837], [5.385, 6.926, 12.826], [1.335, 8.025, 14.694], [0.682, 0.744, 12.62], [4.253, 0.198, 16.748], [6.012, 8.867, 15.978], [9.974, 7.324, 13.88], [6.778, 0.815, 11.018], [5.424, 1.76, 15.057], [1.536, 4.231, 14.368], [8.663, 1.66, 16.348], [2.516, 2.281, 18.537], [5.338, 0.592, 12.631], [0.431, 3.028, 13.468], [6.055, 6.872, 14.729], [6.843, 5.698, 16.534], [1.95, 6.118, 16.007], [4.087, 5.086, 12.56], [9.942, 6.357, 12.12], [8.625, 8.003, 17.946], [7.498, 3.272, 16.239], [5.159, 2.706, 17.61], [2.416, 10.174, 11.024]]}, "run_times": ["melt and quench of 2 cells with the learned potential PET-MAD, 64 runs (167 atoms): 2,553 to 7,236 s each on 4 vCPUs (AMD EPYC, Intel Xeon).", "r²SCAN relaxation, 128 runs (167 atoms): 514 to 8,829 s each on 16 vCPUs (AMD EPYC, Intel Xeon).", "HSE06 single point, 4 runs (167 atoms): 463 to 1,348 s each on 16 vCPUs (AMD EPYC, Intel Xeon)."]}